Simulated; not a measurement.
{"material": "Cu(111) on Mg-ended KMgF₃(001) (cubic perovskite structure)", "family": "metal films on oxides and halides", "design": {"metal": "Cu(111)", "substrate": "KMgF3(001):Mg"}, "interface": "Cu(111) on Mg-ended KMgF₃(001) (cubic perovskite structure)", "metal_structure": "fcc", "model": "A clean film on a clean face, at 0 K. It is strained to a common cell with at least six of its atoms to a layer, and never to a smaller one or a multiple of that, even where the two lattices match, so it usually meets the face at many different sites. The work of adhesion is the work to part them, or twice the metal's surface energy if that is less. The contact angle follows from it by the Young–Dupré equation.", "method": "r²SCAN+rVV10 with PAW at 450 eV, in the DFT code. The learned potential PET-MAD searched for the face's reconstruction and the film's placing, and DFT relaxed the lowest that it found, with the ceramic's lower half held and the film's outer layers rigid. There is no dipole correction. Each material's crystal and surface energy, and an insulator's band edges, were calculated once beforehand, and aren't among this design's timed runs.", "check_against_measurements": {"summary": "The work of adhesion was compared with published wetting, mostly read at second hand (Harding 1970, Ogino 1973, Li 1992, Gladkikh 2015, and others). Nearly all is of liquid drops, whose works were divided by 0.78, the median ratio of the liquids' measured tensions to the calculated surface energies. On 46 pairs, changes were 0.73 J/m² off, against 0.84 for predicting none, but changes of substrate alone were no better than predicting none, and Fe, Co and Ni on silica came out about 1 J/m² too low. So the least change is supported only for a change of metal. A single contact angle, fitted to all pairs, does better, at 0.60. Pairs that reacted in the laboratory were left out, though some are allowed here, such as Ti on MgO. The angle was not scored, and the height and the barrier are unchecked. Three pairs that were found later, on Y₂O₃ and BaTiO₃, were missed by 0.4 to 0.6 J/m², and leave those figures nearly as they are. Only 16 of the listed crystals were compared, so the rest are unchecked, as are films of Sb, Bi and compounds.", "properties": {"work of adhesion": {"bar": "missed, with an error in a change of 0.73 J/m² where at most 0.45 was allowed, and 73% of signs right where 80% were needed", "least_change_taken_as_resolved": "0.8 J/m²"}}, "failed": {"a work of adhesion's change between two substrates": "an error in a change of 0.68 J/m², against a bar of 0.45 and 0.60 for predicting no change"}}, "warnings": ["This face's ending names its highest atoms, or an ionic crystal's highest cation, which needn't make up its whole outer plane."], "work_of_adhesion_J_per_m2": 0.49, "work_to_part_J_per_m2": 0.49, "work_to_part_before_sides_relax_J_per_m2": 0.51, "work_to_part_by_PET_MAD_J_per_m2": 0.25, "given_back_as_sides_relax_J_per_m2": {"film": 0.01, "ceramic": 0.01}, "contact_angle_degrees": 137, "metal_surface_energy_J_per_m2": 1.85, "ceramic_surface_energy_mean_of_both_faces_J_per_m2": 0.71, "first_layer_above_highest_ceramic_atom_angstrom": 2.69, "first_layer_to_nearest_ceramic_atom": {"Cu–K": {"least_angstrom": 4.78, "mean_angstrom": 5.01, "film_atoms": 15, "film_atoms_near_the_least": 10, "near_means_within_angstrom": 0.35}, "Cu–F": {"least_angstrom": 2.61, "mean_angstrom": 3.0, "film_atoms": 15, "film_atoms_near_the_least": 5, "near_means_within_angstrom": 0.35}, "Cu–Mg": {"least_angstrom": 2.98, "mean_angstrom": 3.27, "film_atoms": 15, "film_atoms_near_the_least": 8, "near_means_within_angstrom": 0.35}}, "in_the_top_angstrom_of_a_cell_of_the_bare_face": "2 F and 1 Mg", "area_angstrom2": 78.5, "film_principal_strains": [-0.0048, -0.0423], "angle_as_laid_between_film_shortest_in_plane_bond_and_face_shortest_repeat_degrees": 12.5, "k_mesh": [3, 3, 1], "electron_barrier_with_HSE06_edges_eV": 5.0, "ceramic_HSE06_gap_on_its_mesh_eV": 9.72, "barrier_range_over_the_middle_atoms_eV": 0.11, "barrier_definition": "The bulk's HSE06 conduction edge, lined up on the electrostatic potential at the slab's middle atoms, less the slab's r²SCAN+rVV10 Fermi level. The range is the span of those atoms' line-ups. That span is between single sites of a thin, relaxed slab, and isn't the mean's error. In 173 test designs the innermost atoms alone moved the mean by at most about 0.25 eV.", "bulk_HSE06_and_r2SCAN_edges_seconds_on_16_CPUs": 21, "crystals": ["KMgF₃ is indexed in Pm-3m, with a = 3.962 Å, as DFT relaxed it. It started from the Crystallography Open Database's entry 9006966, which PET-MAD relaxed first."], "structure_relaxed_by_PET_MAD": {"cell_angstrom": [[3.962, 7.924, 0.0], [-7.924, 3.962, 0.0], [0.0, 0.0, 29.936]], "elements": ["K", "K", "K", "K", "K", "F", "F", "F", "F", "F", "Mg", "Mg", "Mg", "Mg", "Mg", "F", "F", "F", "F", "F", "F", "F", "F", "F", "F", "K", "K", "K", "K", "K", "F", "F", "F", "F", "F", "Mg", "Mg", "Mg", "Mg", "Mg", "F", "F", "F", "F", "F", "F", "F", "F", "F", "F", "K", "K", "K", "K", "K", "F", "F", "F", "F", "F", "Mg", "Mg", "Mg", "Mg", "Mg", "F", "F", "F", "F", "F", "F", "F", "F", "F", "F", "Cu", "Cu", "Cu", "Cu", "Cu", "Cu", "Cu", "Cu", "Cu", "Cu", "Cu", "Cu", "Cu", "Cu", "Cu", "Cu", "Cu", "Cu", "Cu", "Cu", "Cu", "Cu", "Cu", "Cu", "Cu", "Cu", "Cu", "Cu", "Cu", "Cu", "Cu", "Cu", "Cu", "Cu", "Cu", "Cu", "Cu", "Cu", "Cu", "Cu", "Cu", "Cu", "Cu", "Cu", "Cu", "Cu", "Cu", "Cu", "Cu", "Cu", "Cu", "Cu", "Cu", "Cu", "Cu", "Cu", "Cu", "Cu", "Cu", "Cu"], "positions_angstrom": [[-3.962, 3.962, 5.567], [-3.962, 7.924, 5.567], [-7.924, 3.962, 5.567], [0.0, 3.962, 5.567], [0.0, 7.924, 5.567], [-1.981, 5.943, 5.5], [-1.981, 9.905, 5.5], [-5.943, 5.943, 5.5], [1.981, 5.943, 5.5], [-1.981, 1.981, 5.5], [-1.981, 5.943, 7.466], [-1.981, 9.906, 7.466], [-5.943, 5.943, 7.466], [1.981, 5.943, 7.466], [-1.981, 1.981, 7.466], [-3.962, 5.943, 7.494], [-3.962, 9.905, 7.494], [0.0, 1.981, 7.494], [0.0, 5.943, 7.494], [-3.962, 1.981, 7.494], [-1.981, 3.962, 7.494], [-1.981, 7.924, 7.494], [-5.943, 3.962, 7.494], [1.981, 3.962, 7.494], [1.981, 7.924, 7.494], [-3.962, 3.962, 9.465], [-3.962, 7.924, 9.465], [0.0, 0.0, 9.465], [0.0, 3.962, 9.465], [0.0, 7.924, 9.465], [-1.981, 5.943, 9.465], [-1.981, 9.905, 9.465], [-5.943, 5.943, 9.465], [1.981, 5.943, 9.465], [-1.981, 1.981, 9.465], [-1.98, 5.945, 11.453], [-1.98, 9.907, 11.447], [-5.94, 5.948, 11.453], [1.98, 5.942, 11.453], [-1.979, 1.983, 11.447], [-3.96, 5.944, 11.474], [-3.964, 9.907, 11.472], [0.004, 1.982, 11.472], [-0.001, 5.944, 11.474], [-3.961, 1.982, 11.461], [-1.98, 3.966, 11.468], [-1.982, 7.923, 11.469], [-5.943, 3.967, 11.478], [1.981, 3.963, 11.467], [1.981, 7.922, 11.477], [-3.96, 3.962, 13.473], [-3.953, 7.926, 13.479], [-7.921, 3.963, 13.47], [-0.003, 3.962, 13.479], [0.004, 7.926, 13.473], [-1.979, 5.945, 13.472], [-1.98, 9.897, 13.442], [-5.922, 5.978, 13.469], [1.961, 5.911, 13.468], [-1.979, 1.993, 13.441], [-1.978, 5.944, 15.424], [-1.971, 9.904, 15.389], [-5.95, 5.94, 15.417], [1.997, 5.953, 15.415], [-1.984, 1.985, 15.388], [-3.968, 5.977, 15.554], [-3.951, 9.888, 15.439], [-0.004, 1.999, 15.441], [0.012, 5.913, 15.561], [-3.959, 1.983, 15.428], [-1.998, 3.97, 15.466], [-1.958, 7.918, 15.471], [-5.94, 3.965, 15.436], [1.982, 3.967, 15.587], [1.981, 7.926, 15.428], [-4.381, 15.091, 18.191], [-4.906, 12.731, 18.24], [-1.469, 18.279, 18.293], [-1.988, 15.897, 18.092], [-6.21, 16.687, 18.236], [-6.756, 14.32, 18.279], [-7.269, 11.948, 18.22], [-3.846, 17.499, 18.115], [-8.06, 18.261, 18.126], [-8.614, 15.895, 18.21], [-9.124, 13.526, 18.286], [-5.695, 19.082, 18.22], [-2.527, 13.525, 18.296], [-10.974, 15.111, 18.234], [-7.539, 20.669, 18.206], [-3.376, 16.122, 20.225], [-3.918, 13.748, 20.318], [-4.439, 11.37, 20.32], [-1.015, 16.9, 20.29], [-5.227, 17.704, 20.281], [-5.753, 15.331, 20.313], [-6.295, 12.945, 20.312], [-2.873, 18.491, 20.299], [-7.091, 19.282, 20.272], [-7.615, 16.913, 20.279], [-8.141, 14.543, 20.326], [-4.706, 20.079, 20.311], [-9.449, 18.507, 20.28], [-9.988, 16.117, 20.316], [-10.529, 13.736, 20.311], [-2.399, 17.124, 22.381], [-2.928, 14.746, 22.381], [-3.456, 12.369, 22.381], [-3.984, 9.992, 22.381], [-4.248, 18.709, 22.381], [-4.776, 16.331, 22.381], [-5.305, 13.954, 22.381], [-5.833, 11.577, 22.381], [-6.097, 20.293, 22.381], [-6.626, 17.916, 22.381], [-7.154, 15.539, 22.381], [-7.682, 13.162, 22.381], [-8.474, 19.501, 22.381], [-9.003, 17.124, 22.381], [-9.531, 14.746, 22.381], [-4.336, 15.011, 24.436], [-4.864, 12.633, 24.436], [-1.431, 18.18, 24.436], [-1.959, 15.803, 24.436], [-6.185, 16.595, 24.436], [-6.714, 14.218, 24.436], [-7.242, 11.841, 24.436], [-3.808, 17.388, 24.436], [-8.034, 18.18, 24.436], [-8.562, 15.803, 24.436], [-9.091, 13.426, 24.436], [-5.657, 18.973, 24.436], [-2.487, 13.426, 24.436], [-10.94, 15.011, 24.436], [-7.506, 20.558, 24.436]]}, "structure_relaxed_by_DFT": {"cell_angstrom": [[3.962, 7.924, 0.0], [-7.924, 3.962, 0.0], [0.0, 0.0, 29.936]], "elements": ["K", "K", "K", "K", "K", "F", "F", "F", "F", "F", "Mg", "Mg", "Mg", "Mg", "Mg", "F", "F", "F", "F", "F", "F", "F", "F", "F", "F", "K", "K", "K", "K", "K", "F", "F", "F", "F", "F", "Mg", "Mg", "Mg", "Mg", "Mg", "F", "F", "F", "F", "F", "F", "F", "F", "F", "F", "K", "K", "K", "K", "K", "F", "F", "F", "F", "F", "Mg", "Mg", "Mg", "Mg", "Mg", "F", "F", "F", "F", "F", "F", "F", "F", "F", "F", "Cu", "Cu", "Cu", "Cu", "Cu", "Cu", "Cu", "Cu", "Cu", "Cu", "Cu", "Cu", "Cu", "Cu", "Cu", "Cu", "Cu", "Cu", "Cu", "Cu", "Cu", "Cu", "Cu", "Cu", "Cu", "Cu", "Cu", "Cu", "Cu", "Cu", "Cu", "Cu", "Cu", "Cu", "Cu", "Cu", "Cu", "Cu", "Cu", "Cu", "Cu", "Cu", "Cu", "Cu", "Cu", "Cu", "Cu", "Cu", "Cu", "Cu", "Cu", "Cu", "Cu", "Cu", "Cu", "Cu", "Cu", "Cu", "Cu", "Cu"], "positions_angstrom": [[-3.962, 3.962, 5.567], [-3.962, 7.924, 5.567], [-7.924, 3.962, 5.567], [0.0, 3.962, 5.567], [0.0, 7.924, 5.567], [-1.981, 5.943, 5.5], [-1.981, 9.905, 5.5], [-5.943, 5.943, 5.5], [1.981, 5.943, 5.5], [-1.981, 1.981, 5.5], [-1.981, 5.943, 7.466], [-1.981, 9.906, 7.466], [-5.943, 5.943, 7.466], [1.981, 5.943, 7.466], [-1.981, 1.981, 7.466], [-3.962, 5.943, 7.494], [-3.962, 9.905, 7.494], [0.0, 1.981, 7.494], [0.0, 5.943, 7.494], [-3.962, 1.981, 7.494], [-1.981, 3.962, 7.494], [-1.981, 7.924, 7.494], [-5.943, 3.962, 7.494], [1.981, 3.962, 7.494], [1.981, 7.924, 7.494], [-3.962, 3.962, 9.465], [-3.962, 7.924, 9.465], [0.0, 0.0, 9.465], [0.0, 3.962, 9.465], [0.0, 7.924, 9.465], [-1.981, 5.943, 9.465], [-1.981, 9.905, 9.465], [-5.943, 5.943, 9.465], [1.981, 5.943, 9.465], [-1.981, 1.981, 9.465], [-1.981, 5.944, 11.441], [-1.981, 9.905, 11.44], [-5.942, 5.946, 11.443], [1.98, 5.941, 11.442], [-1.981, 1.982, 11.439], [-3.961, 5.943, 11.461], [-3.963, 9.906, 11.462], [0.002, 1.98, 11.462], [-0.0, 5.944, 11.462], [-3.962, 1.981, 11.455], [-1.98, 3.963, 11.458], [-1.982, 7.923, 11.457], [-5.943, 3.964, 11.467], [1.981, 3.962, 11.454], [1.981, 7.922, 11.466], [-3.963, 3.962, 13.46], [-3.958, 7.925, 13.463], [-7.924, 3.962, 13.459], [-0.003, 3.962, 13.463], [0.002, 7.924, 13.46], [-1.982, 5.945, 13.432], [-1.981, 9.896, 13.422], [-5.932, 5.97, 13.435], [1.972, 5.917, 13.434], [-1.981, 1.989, 13.42], [-1.98, 5.943, 15.378], [-1.977, 9.904, 15.368], [-5.948, 5.94, 15.382], [1.986, 5.947, 15.381], [-1.984, 1.983, 15.366], [-3.966, 5.961, 15.477], [-3.957, 9.893, 15.424], [-0.004, 1.992, 15.423], [0.004, 5.928, 15.473], [-3.962, 1.981, 15.418], [-1.99, 3.968, 15.435], [-1.97, 7.918, 15.444], [-5.942, 3.962, 15.415], [1.98, 3.963, 15.523], [1.98, 7.925, 15.413], [-4.374, 15.093, 18.192], [-4.901, 12.726, 18.223], [-1.462, 18.274, 18.282], [-1.987, 15.894, 18.132], [-6.212, 16.683, 18.226], [-6.752, 14.312, 18.269], [-7.265, 11.938, 18.196], [-3.841, 17.488, 18.156], [-8.064, 18.264, 18.157], [-8.606, 15.892, 18.2], [-9.119, 13.52, 18.271], [-5.69, 19.072, 18.211], [-2.523, 13.519, 18.289], [-10.969, 15.104, 18.219], [-7.534, 20.661, 18.188], [-3.382, 16.119, 20.262], [-3.921, 13.747, 20.31], [-4.439, 11.372, 20.309], [-1.009, 16.905, 20.286], [-5.229, 17.706, 20.281], [-5.758, 15.332, 20.305], [-6.297, 12.944, 20.304], [-2.868, 18.494, 20.294], [-7.087, 19.288, 20.275], [-7.615, 16.914, 20.281], [-8.143, 14.545, 20.316], [-4.704, 20.081, 20.299], [-9.451, 18.508, 20.282], [-9.99, 16.118, 20.31], [-10.527, 13.738, 20.301], [-2.401, 17.125, 22.377], [-2.929, 14.748, 22.377], [-3.458, 12.371, 22.377], [-3.986, 9.994, 22.377], [-4.25, 18.71, 22.377], [-4.778, 16.333, 22.377], [-5.306, 13.956, 22.377], [-5.835, 11.578, 22.377], [-6.099, 20.295, 22.377], [-6.627, 17.918, 22.377], [-7.156, 15.541, 22.377], [-7.684, 13.163, 22.377], [-8.476, 19.503, 22.377], [-9.004, 17.125, 22.377], [-9.533, 14.748, 22.377], [-4.338, 15.012, 24.433], [-4.866, 12.635, 24.433], [-1.432, 18.182, 24.433], [-1.961, 15.805, 24.433], [-6.187, 16.597, 24.433], [-6.715, 14.22, 24.433], [-7.244, 11.843, 24.433], [-3.81, 17.39, 24.433], [-8.036, 18.182, 24.433], [-8.564, 15.805, 24.433], [-9.092, 13.427, 24.433], [-5.659, 18.974, 24.433], [-2.489, 13.427, 24.433], [-10.942, 15.012, 24.433], [-7.508, 20.559, 24.433]]}, "run_times": ["search of a film's placings with PET-MAD (135 atoms): 85 s on 16 vCPUs (AMD EPYC).", "r²SCAN+rVV10 relaxation of a slab, 5 runs (60 to 135 atoms): 43 to 236 s each on 16 vCPUs (AMD EPYC, Intel Xeon).", "r²SCAN+rVV10 levels of a slab (135 atoms): 105 s on 16 vCPUs (AMD EPYC)."]}